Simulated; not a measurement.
{"formula": "Mn4SnO8", "space_group": "C2/m", "property": "relaxed structure and formation energy", "method": {"name": "r²SCAN+U (U = 1.7 eV on Mn)", "program": "dft", "known_error": "On oxides and halides with a U in our tests, it missed measured formation enthalpies by 0.03 eV per atom and volumes by 1% on average. Its competing phases and elements may have used any of our builds. Put on one zero, their energies agreed within 0.13 meV per atom in nine of ten, but about one magnetic run in fifty ended in another state."}, "notes": ["The values with spin–orbit coupling rest on a further run, with no atom moved and the spins started along c. All the others leave it out.", "The hull is built from a list of measured and predicted phases of these elements, in the same method. Most of those were relaxed by a learned potential and then loosely by DFT, which in a few left the potential's cell as it was.", "The energies of the metals with a U, and of O₂, F₂ and Cl₂, each have a shift that is fitted to measured formation enthalpies.", "A label such as Mn1 counts that element's sites, in the structure's order.", "The formation energy is relative to Mn's fitted energy, grey Sn and O₂'s fitted energy.", "Our list of phases has no other structure of this formula, so none was compared.", "In our tests on oxides, the gap in r²SCAN with a U missed measured ones by 0.5 eV on average, and was about as often too wide as too narrow.", "r²SCAN+U can choose the wrong magnetic order, or give one to a crystal that really has none."], "caution": "Some of these results are doubtful; see the notes after them.", "values": {"formation_energy_eV_per_atom": -1.914, "energy_above_hull_meV_per_atom": 92, "band_gap_eV": 1.63, "gap_is_direct": true, "least_direct_gap_eV": 1.63, "density_g_per_cm3": 4.87, "volume_Å3_per_atom": 12.22, "magnetic_order": "antiferromagnetic", "kind_of_order_is_decided_in_this_method": true, "net_moment_μB_per_formula_unit": 0.0, "formation_energy_with_spin_orbit_eV_per_atom": -1.912, "band_gap_with_spin_orbit_eV": 1.63, "dimensions_of_bonding": 3, "is_polar": false, "nearest_neighbours_Å": {"Mn–O": 1.87, "Sn–O": 2.02}, "neighbours": {"Mn1": "6 O (2 at 1.87, 2 at 1.93 and 2 at 2.52 Å)", "Mn2": "5 O (2 at 1.95, 2 at 1.97 and 1 at 2.06 Å) [MnO₅ square pyramid]", "Sn": "6 O (2 at 2.02 and 4 at 2.08 Å) [SnO₆ octahedron, angles 78 to 102°]", "O1": "2 Mn at 1.93 Å and 1 Sn at 2.02 Å", "O2": "3 Mn (2 at 1.87 and 1 at 2.06 Å)", "O3": "3 Mn (1 at 1.95, 1 at 1.97 and 1 at 2.52 Å) and 1 Sn at 2.08 Å"}, "shortest_distances_of_other_pairs_Å": {"Mn–Mn": 2.71, "Mn–Sn": 2.9}, "lowest_mixture_of_other_formulas": [{"formula": "Mn2O3", "space_group": "Pbca", "share_of_atoms": 0.769, "formation_energy_eV_per_atom": -2.018, "structure_is_from": "the Materials Project"}, {"formula": "SnO2", "space_group": "P4_2/mnm", "share_of_atoms": 0.231, "formation_energy_eV_per_atom": -1.968, "structure_is_from": "the Materials Project"}], "energy_above_that_mixture_meV_per_atom": 92}, "structure": {"cell": {"a": 10.165, "b": 5.627, "c": 5.558, "beta": 91.45}, "sites": [["Mn", "4g", 0, 0.2591, 0], ["Mn", "4i", 0.283, 0, 0.443], ["Sn", "2c", 0, 0, 0.5], ["O", "4i", -0.0836, 0, 0.1664], ["O", "4i", 0.5901, 0, 0.84], ["O", "8j", 0.1425, 0.233, 0.3773]], "relaxed_in": "r²SCAN+U (U = 1.7 eV on Mn)", "before_relaxation": {"source": "a calculated one from the Alexandria database", "space_group": "C2/m", "cell": {"a": 10.292, "b": 5.791, "c": 6.869, "beta": 120.09}, "sites": [["Mn", "4g", 0, 0.2537, 0], ["Mn", "4i", 0.2847, 0, 0.5177], ["Sn", "2c", 0, 0, 0.5], ["O", "4i", 0.0117, 0, 0.1974], ["O", "4i", 0.4918, 0, 0.8119], ["O", "8j", 0.1844, 0.2252, 0.6203]]}}, "notes_on_the_results": {"notes": ["DFT reaches this structure both by itself and after a learned potential has taken the relaxation's first steps. No distortion of lower symmetry was looked for, except any that an order of spins or orbitals brings, so the crystal may be unstable against one.", "The crystal's relaxation moved far from the starting structure.", "Through its 6 O, Mn1 shares edges with 2 Mn and 2 Sn, and corners with 6 Mn (Mn–O–Mn 126 to 133°). Through its 5 O, Mn2 shares edges with 2 Mn and 1 Sn, and corners with 6 Mn (Mn–O–Mn 126 to 133°) and 2 Sn. Through its 6 O, Sn shares edges with 6 Mn, and corners with 4 Mn.", "In its magnetic order, a distortion strains the crystal by up to 0.2%, which is averaged out in the structure that is given.", "Occupations of the d shells' natural orbitals, out of 1 for each spin, with U = 1.7 eV on Mn: Mn1, majority 1.00, 0.99 × 2, 0.97, 0.47 and minority 0.27, 0.10 × 2, 0.08 × 2; Mn2, majority 1.00, 0.99 × 2, 0.98, 0.47 and minority 0.23, 0.13, 0.08 × 2, 0.07.", "The electrons with a U may settle in several states, and this is the lowest that a search found in this cell.", "The band gap is direct, at the zone-boundary point k = (0.5, 0.5, 0). Here k is in the reciprocal axes of the conventional cell."]}, "run_times": {"relaxation_and_ground_state": ["The learned potential PET-OMat, first guess at the structure, which DFT may not use (13 atoms): 11 s on 4 vCPUs (AMD EPYC).", "r²SCAN+U single point, 11 runs (13 atoms, spin-polarised): from 10 s to 20 s (both of those: 120 k-points, light settings) on 4 vCPUs (AMD EPYC), summing to 2.6 min.", "r²SCAN+U single point, 30 runs (spin-polarised): from 8 s (13 atoms, 144 k-points, light settings) to 30 s (13 atoms, 288 k-points) on 16 vCPUs, summing to 7.0 min.", "r²SCAN+U search for the lowest filling of the orbitals, 3 runs (13 atoms, spin-polarised, light settings): from 22 s (3×3×3 k-mesh) to 37 s (18 k-points) on 4 vCPUs (AMD EPYC), summing to 92 s.", "r²SCAN+U relaxation, 6 runs (spin-polarised): from 11 s (13 atoms, 60 k-points, 2 steps) to 24 s (13 atoms, 60 k-points, 15 steps) on 16 vCPUs (AMD EPYC), summing to 1.9 min.", "r²SCAN+U single point with band energies, 2 runs (13 atoms, 288 k-points, spin-polarised): 31 s (bands at 22 k-points) and 47 s (bands at 203 k-points) on 16 vCPUs (AMD EPYC).", "r²SCAN+U single point with band energies (13 atoms, 48 k-points, bands at 13 k-points, spin-polarised): 25 s on 4 vCPUs (AMD EPYC).", "r²SCAN+U+SOC single point with band energies (13 atoms, 48 k-points, bands at 13 k-points): 28 s on 16 vCPUs (AMD EPYC).", "Together these used 3.1 vCPU-hours."]}}